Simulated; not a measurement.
{"formula": "SrNi4O8", "space_group": "R-3m", "property": "phonon spectrum", "method": {"name": "harmonic phonons by finite displacements in r²SCAN+U", "program": "The DFT code for the forces and phonopy 4.13 for the interpolation, with our own scripts for the force constants and sums", "known_error": "In our tests of r²SCAN on magnetic insulators, mostly with a U, the highest optical frequency at Γ, without any longitudinal shift, was typically 1% from the measured one and at worst 35% (17 crystals), and the entropy, which lacks the spins' part, up to 22% too low (4)."}, "notes": ["The force constants are from frozen waves at 6 distinct wavevectors, on a superlattice that is at least 11 Å across.", "Its magnetic state has less symmetry than its space group, as has any distortion that comes with it, which can split modes, and where it makes two kinds of one named point, the softer is listed.", "The LO–TO splitting is from Born charges and ε∞ found by perturbation theory with PBEsol+U, on the crystal as relaxed in PBEsol+U, with a U of 6.2 eV on Ni, so the longitudinal modes and the highest frequency are less sure than the rest.", "The optical frequencies at Γ are without the shift of the longitudinal modes.", "The sums over the modes are given whether or not the crystal survives to each temperature, and leave out anharmonicity, thermal expansion and the spins' part.", "An instability between the calculated wavevectors could be missed, as could a weak one to a uniform strain.", "The Debye temperature is that of a Debye spectrum with the same mean frequency, and can lie far from the usual one, which rests on the sound waves.", "Wavevectors q are in the reciprocal axes of the conventional cell.", "The remaining notes are on the crystal's structure and ground state.", "In our tests on oxides of divalent Mn or Ni, the gap in r²SCAN with a U was mostly too narrow, by up to 1.8 eV.", "r²SCAN+U can choose the wrong magnetic order, or give one to a crystal that really has none."], "caution": "Some of these results are doubtful; see the notes after them.", "structure": {"cell": {"a": 5.667, "c": 17.92}, "sites": [["Sr", "3a", 0, 0, 0], ["Ni", "3b", 0, 0, 0.5], ["Ni", "9d", 0.5, 0, 0.5], ["O", "6c", 0, 0, 0.2198], ["O", "18h", 0.1562, 0.8438, 0.1114]], "relaxed_in": "r²SCAN+U (U = 2.4 eV on Ni)", "starting_structure": "a calculated one from the Materials Project"}, "values": {"has_imaginary_modes": false, "highest_frequency_cm-1": 672, "optical_frequencies_at_gamma_cm-1": [93, 93, 188, 197, 253, 255, 262, 276, 276, 393, 394, 423, 423, 434, 442, 456, 457, 485, 502, 502, 522, 523, 534, 535, 535, 548, 548, 558, 572, 572, 587, 588, 599, 614, 614, 653], "highest_longitudinal_frequency_at_gamma_cm-1": 668, "frequencies_at_zone_boundary_cm-1": {"q = (0, 0, 3/2)": [46, 46, 89, 89, 112, 192, 218, 253, 254, 262, 278, 278, 393, 394, 414, 415, 435, 443, 457, 457, 485, 502, 502, 522, 522, 534, 536, 536, 555, 555, 570, 570, 572, 589, 590, 594, 614, 614, 672], "q = (0, 1/2, 1)": [62, 87, 142, 144, 165, 177, 181, 206, 245, 254, 269, 300, 317, 320, 400, 446, 458, 475, 504, 507, 515, 522, 522, 523, 528, 528, 529, 558, 558, 559, 564, 571, 572, 576, 584, 587, 608, 610, 642], "q = (1/2, 0, 1/2)": [82, 92, 115, 143, 164, 179, 192, 199, 245, 254, 265, 300, 320, 321, 400, 451, 454, 476, 505, 507, 514, 515, 522, 523, 526, 529, 534, 543, 558, 559, 566, 568, 581, 581, 583, 588, 598, 625, 648]}, "dispersion_cm-1": {"(ζ, 0, 0)": {"ζ = 0": [0, 0, 0, 93, 99, 188, 197, 253, 255, 262, 276, 276, 393, 397, 423, 423, 434, 442, 456, 457, 485, 502, 502, 523, 526, 534, 535, 548, 548, 559, 572, 572, 587, 588, 594, 599, 614, 641, 653], "ζ = 3/4*": [73, 85, 98, 104, 145, 180, 186, 232, 237, 258, 272, 279, 359, 363, 412, 432, 434, 463, 480, 487, 503, 508, 518, 519, 529, 532, 544, 546, 547, 556, 571, 573, 579, 581, 591, 598, 604, 625, 650], "ζ = 3/2": [62, 87, 142, 144, 165, 177, 181, 206, 245, 254, 269, 300, 317, 320, 400, 446, 458, 475, 504, 507, 515, 522, 522, 523, 528, 528, 529, 558, 558, 559, 564, 571, 572, 576, 584, 587, 608, 610, 642]}, "(ζ, ζ, 0)": {"ζ = 0": [0, 0, 0, 93, 99, 188, 197, 254, 255, 262, 276, 276, 394, 396, 423, 423, 434, 442, 456, 457, 485, 502, 502, 522, 526, 534, 535, 548, 548, 559, 572, 572, 587, 588, 594, 599, 614, 641, 653], "ζ = 1/3*": [73, 95, 124, 154, 160, 192, 207, 208, 227, 255, 279, 280, 282, 367, 367, 452, 475, 476, 502, 505, 506, 517, 518, 518, 526, 541, 548, 548, 552, 558, 566, 572, 576, 581, 591, 602, 605, 608, 623], "ζ = 1/2": [62, 87, 142, 144, 165, 177, 181, 206, 245, 254, 269, 300, 317, 320, 400, 446, 458, 475, 504, 507, 515, 522, 522, 523, 528, 528, 529, 558, 558, 559, 564, 571, 572, 576, 584, 587, 608, 610, 642]}, "(0, 0, ζ)": {"ζ = 0": [0, 0, 0, 93, 93, 191, 246, 253, 255, 262, 276, 276, 393, 394, 423, 423, 438, 442, 456, 457, 485, 502, 502, 522, 523, 534, 535, 535, 548, 548, 565, 572, 572, 588, 590, 599, 614, 614, 668], "ζ = 3/4*": [31, 31, 74, 92, 92, 192, 234, 253, 255, 262, 277, 277, 393, 394, 419, 419, 437, 443, 457, 457, 485, 502, 502, 522, 522, 534, 535, 535, 552, 552, 568, 571, 571, 588, 591, 597, 614, 614, 670], "ζ = 3/2": [46, 46, 89, 89, 112, 192, 218, 253, 254, 262, 278, 278, 393, 394, 414, 415, 435, 443, 457, 457, 485, 502, 502, 522, 522, 534, 536, 536, 555, 555, 570, 570, 572, 589, 590, 594, 614, 614, 672]}}, "density_of_states": {"bin_width_cm-1": 40, "percent_of_modes": [0, 3, 5, 3, 7, 4, 7, 3, 3, 3, 3, 6, 12, 18, 15, 7, 2]}, "mean_frequency_cm-1": 417, "mean_frequency_by_element_cm-1": {"Sr": 124, "Ni": 339, "O": 494}, "debye_temperature_of_the_mean_frequency_K": 801, "widest_gap_cm-1": 0, "zero_point_energy_meV_per_atom": 77.6, "vibrational_free_energy_meV_per_atom": {"50 K": 77, "100 K": 76, "200 K": 70, "298 K": 58, "600 K": -14, "1000 K": -164}, "vibrational_entropy_J_per_K_mol_atoms": {"50 K": 0.9, "100 K": 3.2, "200 K": 9.2, "298 K": 15.3, "600 K": 29.6, "1000 K": 41.6}, "isochoric_heat_capacity_J_per_K_mol_atoms": {"50 K": 1.9, "100 K": 5.2, "200 K": 12.7, "298 K": 17.6, "600 K": 22.7, "1000 K": 24.1}, "isochoric_specific_heat_at_298_K_J_per_g_K": 0.507, "mean_on_site_force_constant_N_per_m": {"Sr": 100, "Ni": 493, "O": 244}, "rms_displacement_along_one_axis_at_298_K_Å": null, "rms_displacement_along_one_axis_at_0_K_Å": null, "rms_displacement_by_axis_at_298_K_Å": null}, "ground_state": {"method": "r²SCAN+U", "program": "dft", "energy_above_hull_meV_per_atom": 38, "magnetic_order": "antiferromagnetic"}, "notes_on_the_results": {"notes": ["No mode is imaginary at the wavevectors that were calculated. Between them the interpolation dips to 8i cm⁻¹ in a few modes, which is probably its own error.", "The zone's boundary is listed only where a wave doubles the cell. The softest mode there has 65% of its kinetic energy on Ni and 35% on O, and moves the atoms mostly perpendicular to c.", "The spectrum has no gap wider than 6 cm⁻¹.", "The displacements are unsettled and may be far off, and the sums at 50 to 200 K are less sure than the rest, since they rest on the longest waves, which the interpolation makes too soft.", "The forces are those of its calculated antiferromagnetic order at 0 K.", "The dispersion's lines are in the reciprocal axes of the conventional cell, and run from Γ up to the wave that doubles the primitive cell. A point with * is interpolated, which is least sure for the lowest branches, and can make a real mode imaginary. At ζ = 0 the longitudinal modes have their shift for that direction. The moments make some equivalent directions unlike. Each line is only one of those, and its indices don't say which. Here the interpolation may well make the lowest modes too soft.", "The remaining notes are on the crystal's structure and ground state.", "Learned potentials relaxed some other structures of this formula and put them higher, and DFT didn't calculate them, so one may still be lower."]}, "run_times": {"this_property": ["r²SCAN+U single point, 114 runs (spin-polarised): from 51 s (26 atoms, 180 k-points) to 7.1 min (52 atoms, 90 k-points) on 16 vCPUs (AMD EPYC), summing to 6.6 h.", "PBEsol+U single point, 2 runs (26 atoms, spin-polarised): 20 s (30 k-points) and 1.7 min (120 k-points) on 4 vCPUs.", "PBEsol+U single point (26 atoms, 192 k-points, spin-polarised): 4 s on one H100 GPU.", "PBEsol+U relaxation (26 atoms, 64 k-points, spin-polarised, 5 steps): 4 s on one H100 GPU.", "PBEsol+U single point with band energies (26 atoms, 120 k-points, bands at 112 k-points, spin-polarised): 85 s on 16 vCPUs (Intel Xeon).", "PBEsol+U single point with band energies (26 atoms, 120 k-points, bands at 12 k-points, spin-polarised): 82 s on 4 vCPUs (Intel Xeon 6975P-C).", "PBEsol+U DFPT permittivity and Born charges with their ground state (26 atoms, 120 k-points, 240-point k-mesh for the field's response in a reduced basis, spin-polarised): 11 min on one H100 GPU.", "phonopy, phonon spectrum and thermal properties from given force constants (13 atoms): 6 s on 4 vCPUs (AMD EPYC).", "phonopy, phonon density of states from given force constants (13 atoms): 4 s on 4 vCPUs (AMD EPYC).", "phonopy, phonon dispersion from given force constants (13 atoms): 2 s on 4 vCPUs (AMD EPYC).", "Together these used 106 vCPU-hours and 11 min of an H100."]}}